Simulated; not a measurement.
{"formula": "Lu2Mo3O12", "space_group": "Pbcn", "property": "dielectric response", "method": {"name": "r²SCAN perturbation theory, at 0 K", "program": "dft", "known_error": "In our tests against measurements, in r²SCAN, electronic permittivities under 5, in transition metals' compounds, were typically 10% off (4 crystals), and static ones under 20 were 4% off (85, mostly measured at room temperature)."}, "notes": ["The indices and the reflectance, at normal incidence, hold well below the gap and above the vibrations, and the polarisability is by Clausius and Mossotti's relation. A single permittivity is a mean over directions, and the single index and the reflectance follow from the mean electronic permittivity. The principal indices are listed lowest first, and the birefringence is their spread.", "Tensors have x along a and y in the plane of a and b, and a Born tensor is that of the atom at its site's listed position, with a row for each direction of the field. An element's sites are numbered in the structure's order.", "The listed frequencies are harmonic, at Γ and transverse, with each degenerate set given once. Stability away from Γ wasn't calculated.", "The remaining notes are on the crystal's structure and ground state.", "In a wide-gap oxide of Ti, V, Nb, Ta, Mo or W, the gap in r²SCAN is typically 0 to 15% below the measured edge of absorption, by our tests."], "structure": {"cell": {"a": 13.753, "b": 9.877, "c": 9.982}, "sites": [["Lu", "8d", 0.1183, 0.2492, 0.0338], ["Mo", "4c", 0, 0.974, 0.25], ["Mo", "8d", 0.1439, 0.3939, 0.383], ["O", "8d", 0.0312, 0.3221, 0.4268], ["O", "8d", 0.0602, 0.1286, 0.8682], ["O", "8d", 0.0858, 0.0778, 0.1684], ["O", "8d", 0.1399, 0.4298, 0.9102], ["O", "8d", 0.1668, 0.3616, 0.2122], ["O", "8d", 0.2364, 0.3216, 0.4826]], "relaxed_in": "r²SCAN", "starting_structure": "a calculated one from the Materials Project"}, "values": {"static_permittivity": 7.03, "electronic_permittivity": 2.91, "ionic_permittivity": 4.13, "refractive_index": 1.71, "principal_refractive_indices": [1.691, 1.709, 1.716], "birefringence": 0.025, "reflectance_below_the_gap": 0.068, "electronic_polarisability_Å3_per_formula_unit": 31.5, "static_permittivity_tensor": [[6.71, 0, 0], [0, 7.08, 0], [0, 0, 7.31]], "electronic_permittivity_tensor": [[2.86, 0, 0], [0, 2.94, 0], [0, 0, 2.92]], "born_charges_e": [{"site": "Lu", "mean": 4.95, "tensor": [[4.83, 0.09, -0.5], [-0.08, 5.04, -0.1], [-0.27, 0.54, 4.98]]}, {"site": "Mo1", "mean": 3.97, "tensor": [[3.3, 0, 0.21], [0, 4.33, 0], [0.16, 0, 4.27]]}, {"site": "Mo2", "mean": 4.05, "tensor": [[4.23, -0.19, 0.62], [0.02, 4.0, 0.3], [0.09, 0.45, 3.93]]}, {"site": "O1", "mean": -1.74, "tensor": [[-3.21, -1.08, 0.63], [-1.13, -1.19, 0.23], [0.54, 0.23, -0.82]]}, {"site": "O2", "mean": -1.89, "tensor": [[-1.24, -0.75, -0.87], [-0.94, -1.89, -1.52], [-1.15, -1.56, -2.53]]}, {"site": "O3", "mean": -1.73, "tensor": [[-1.45, -0.92, 0.73], [-1.11, -2.16, 1.14], [0.85, 1.08, -1.58]]}, {"site": "O4", "mean": -1.87, "tensor": [[-0.71, -0.36, 0.19], [-0.2, -3.85, 1.05], [0.11, 1.08, -1.05]]}, {"site": "O5", "mean": -1.8, "tensor": [[-0.76, -0.16, -0.15], [-0.05, -0.98, -0.9], [0.05, -0.95, -3.65]]}, {"site": "O6", "mean": -1.96, "tensor": [[-3.34, 1.24, -1.49], [1.02, -1.13, 0.56], [-1.27, 0.64, -1.41]]}], "infrared_active_frequencies_cm-1": [38, 48, 54, 67, 71, 73, 75, 80, 81, 88, 91, 112, 113, 132, 136, 136, 140, 143, 147, 148, 150, 155, 159, 163, 177, 186, 188, 192, 200, 203, 207, 227, 227, 230, 284, 291, 292, 299, 300, 300, 305, 310, 312, 313, 319, 319, 329, 333, 335, 336, 348, 360, 368, 373, 380, 382, 831, 835, 836, 836, 837, 841, 842, 845, 845, 847, 849, 969, 972, 974, 974, 980, 994, 996], "permittivity_that_each_adds": [0.02, 0.14, 0.05, 0.01, 0.01, 0.01, 0.04, 0.0, 0.0, 0.13, 0.09, 0.24, 0.11, 0.02, 0.14, 0.09, 0.18, 0.0, 0.0, 0.05, 0.0, 0.22, 0.11, 0.0, 0.02, 0.14, 0.24, 0.12, 0.35, 0.12, 0.0, 0.0, 0.15, 0.18, 0.02, 0.0, 0.02, 0.0, 0.0, 0.0, 0.02, 0.0, 0.02, 0.01, 0.0, 0.0, 0.02, 0.01, 0.01, 0.0, 0.0, 0.0, 0.0, 0.0, 0.04, 0.0, 0.2, 0.31, 0.26, 0.04, 0.01, 0.07, 0.02, 0.0, 0.01, 0.02, 0.01, 0.0, 0.0, 0.0, 0.0, 0.0, 0.0, 0.0], "other_optical_frequencies_cm-1": [29, 34, 38, 43, 44, 45, 45, 52, 54, 55, 56, 60, 64, 65, 68, 71, 78, 79, 79, 80, 83, 88, 91, 92, 94, 95, 96, 101, 113, 115, 116, 118, 131, 136, 139, 140, 140, 142, 150, 156, 159, 163, 165, 174, 190, 190, 193, 196, 197, 198, 199, 200, 207, 212, 219, 220, 220, 221, 224, 283, 297, 298, 300, 301, 301, 302, 311, 311, 312, 313, 316, 317, 318, 319, 319, 321, 322, 324, 325, 325, 326, 327, 328, 332, 334, 341, 342, 346, 347, 351, 355, 361, 365, 373, 375, 378, 380, 833, 834, 834, 837, 839, 839, 839, 840, 842, 843, 843, 843, 843, 845, 846, 847, 849, 850, 954, 964, 970, 970, 973, 974, 974, 988, 989, 990, 993, 994], "highest_polar_longitudinal_frequency_cm-1": 996}, "ground_state": {"method": "r²SCAN", "program": "dft", "energy_above_hull_meV_per_atom": 0, "magnetic_order": "none"}, "notes_on_the_results": {"notes": ["Of the 4.13 that the ions add to the mean permittivity, 0.35 comes from the vibration at 200 cm⁻¹ (kinetic energy 53% O, 27% Lu and 20% Mo). The lowest vibration that adds 0.1 or more is at 48 cm⁻¹ (40% Mo, 30% Lu and 30% O), and adds 0.14. The polar vibrations' mean frequency, weighted by what each adds and taken over inverse squares, is 137 cm⁻¹. That leaves out those under 48 cm⁻¹, which together add only 0.02.", "The lowest optical vibration's kinetic energy is 80% O and 16% Mo, and the highest one's 85% O and 15% Mo.", "The structure's symmetry forbids piezoelectricity."]}, "run_times": {"this_property": ["r²SCAN DFPT Γ-point phonons, permittivity and Born charges with their ground state (68 atoms, 8 k-points, further k-points of its own for the field's response): 8.0 min on 16 vCPUs (AMD EPYC)."]}}